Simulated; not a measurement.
{"formula": "Pt4SeS3", "space_group": "P-4m2", "property": "Raman spectrum", "method": {"name": "harmonic modes at Γ, from force constants, Born charges and Raman tensors by perturbation theory in r²SCAN, with Placzek's formula for a powder's areas at 532 nm and 300 K, off resonance", "program": "The DFT code, with our own scripts for the modes, their symmetries and their areas", "known_error": "In our tests on 40 insulators, half of 110 measured Raman lines were met within 1.4%, and nine in ten within 7%."}, "notes": ["Strongest means of largest area. Widths aren't calculated, and a narrow line may stand taller.", "Only a few kinds of bond are examined in naming a mode's motion, so it may also stretch others.", "Polar modes are given at their transverse frequencies, with only the Raman area that is scattered within about 15 cm⁻¹ of those. Their longitudinal and oblique waves scatter at other frequencies, and are left out of the lines, the total and the shares.", "Stability away from Γ wasn't calculated.", "The values leave out spin–orbit coupling."], "caution": "Some of these results are doubtful; see the notes after them.", "structure": {"cell": {"a": 3.536, "c": 12.395}, "sites": [["Pt", "2g", 0, 0.5, 0.1331], ["Pt", "2g", 0, 0.5, 0.6221], ["Se", "1a", 0, 0, 0], ["S", "1d", 0, 0, 0.5], ["S", "2e", 0, 0, 0.2556]], "relaxed_in": "r²SCAN", "starting_structure": "a calculated one from the Materials Project"}, "values": {"lines_allowed_by_symmetry": 14, "strongest_line_cm-1": null, "strongest_line_percent_of_area": null, "strongest_line_efficiency_1e-9_per_cm_per_sr": null, "total_efficiency_1e-9_per_cm_per_sr": null, "lines": [{"frequency_cm-1": 31, "symmetry": "E", "area_percent_of_strongest": null, "kinetic_energy_and_motion": "Pt 73%"}, {"frequency_cm-1": 90, "symmetry": "E", "area_percent_of_strongest": null, "kinetic_energy_and_motion": "Pt 97%"}, {"frequency_cm-1": 104, "symmetry": "E", "area_percent_of_strongest": null, "kinetic_energy_and_motion": "Pt 97%"}, {"frequency_cm-1": 125, "symmetry": "B2", "area_percent_of_strongest": null, "kinetic_energy_and_motion": "Pt 90%"}, {"frequency_cm-1": 127, "symmetry": "A1", "area_percent_of_strongest": null, "kinetic_energy_and_motion": "Pt 95%"}, {"frequency_cm-1": 162, "symmetry": "A1", "area_percent_of_strongest": null, "kinetic_energy_and_motion": "Pt 100%"}, {"frequency_cm-1": 237, "symmetry": "E", "area_percent_of_strongest": null, "kinetic_energy_and_motion": "Se 73%, Pt 16%; stretches Pt–Se"}, {"frequency_cm-1": 286, "symmetry": "B2", "area_percent_of_strongest": null, "kinetic_energy_and_motion": "Se 83%, Pt 17%; stretches Pt–Se"}, {"frequency_cm-1": 326, "symmetry": "E", "area_percent_of_strongest": null, "kinetic_energy_and_motion": "S 86%; stretches Pt–S"}, {"frequency_cm-1": 348, "symmetry": "E", "area_percent_of_strongest": null, "kinetic_energy_and_motion": "S 91%; stretches Pt–S"}, {"frequency_cm-1": 386, "symmetry": "E", "area_percent_of_strongest": null, "kinetic_energy_and_motion": "S 84%; stretches Pt–S"}, {"frequency_cm-1": 407, "symmetry": "B2", "area_percent_of_strongest": null, "kinetic_energy_and_motion": "S 88%; stretches Pt–S"}, {"frequency_cm-1": 431, "symmetry": "A1", "area_percent_of_strongest": null, "kinetic_energy_and_motion": "S 95%; stretches Pt–S"}, {"frequency_cm-1": 460, "symmetry": "B2", "area_percent_of_strongest": null, "kinetic_energy_and_motion": "S 98%; stretches Pt–S"}], "optical_modes_by_where_symmetry_allows_them": {"Raman": "3A1", "Raman and infrared": "4B2 + 7E"}, "mean_electronic_permittivity": 13.19}, "ground_state": {"method": "r²SCAN", "program": "dft", "energy_above_hull_meV_per_atom": 14, "magnetic_order": "none"}, "notes_on_the_results": {"notes": ["In r²SCAN the least direct gap is only 0.62 eV, under our limit of 0.7 eV, below which a response of third order depends strongly on the gap, and may not be converged. So the lines' areas are unsettled, and nothing that rests on them counts as a value.", "Its lines under 50 cm⁻¹ aren't counted among the strongest, in the shares or in the efficiencies. They lie close to the laser's own line, and their areas go nearly as the inverse square of an unsure frequency. As calculated, and in percent of the strongest line above 50 cm⁻¹, the area is 14 at 31 cm⁻¹.", "By the unsettled areas, the line of largest area above 50 cm⁻¹, at 237 cm⁻¹ and of symmetry E, has an efficiency of 725 × 10⁻⁹ per cm and steradian, and 44% of the area of all the transverse lines above 50 cm⁻¹. Together, they have 1666 × 10⁻⁹ per cm and steradian.", "For the three strongest lines above 50 cm⁻¹ by the unsettled areas, the sites with at least 15% of the kinetic energy are: Se (73%) and Pt1 (16%) in the E line at 237 cm⁻¹; S1 (48%) and S2 (38%) in the E line at 326 cm⁻¹; Pt1 (51%) and Pt2 (44%) in the A1 line at 127 cm⁻¹. An element's sites are numbered in the structure's order.", "With a least direct gap of only 0.62 eV in r²SCAN, the Raman strengths are rough, and in our test a gap of 1.2 eV gave ZnO the wrong strongest line. They grow fast as a gap narrows, so any error in the gap shows in them, and a laser of 2.33 eV that is near the real gap, or above it, gives other strengths, by resonance.", "The remaining notes are on the crystal's structure and ground state.", "At its size, the gap in r²SCAN is typically 20 to 40% too narrow, by our tests, and can be under half the real one."]}, "run_times": {"this_property": ["r²SCAN DFPT Γ-point phonons, permittivity and Born charges with their ground state (8 atoms, 256 k-points, 1,280-point k-mesh for the density and further k-points of its own for the field's response): 2.9 min on 4 vCPUs (AMD EPYC 9R45).", "r²SCAN DFPT Raman tensors and χ⁽²⁾ with their ground state (8 atoms, 98 k-points, 576-point k-mesh for the density and further k-points of its own for the field's response): 18 min on 16 vCPUs (Intel Xeon).", "Together these used 5.0 vCPU-hours."]}}